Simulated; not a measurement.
{"formula": "Li3Mn2TiSe6", "space_group": "C2/m", "property": "band gap", "method": {"name": "HSE06, without phonons or spin–orbit coupling", "program": "dft", "known_error": "In our tests HSE06 and r²SCAN disagreed on which magnets are half-metals, as on Co₂MnSi and Co₂FeSi, and we have no test of one spin's gap against measurement."}, "notes": ["HSE06 exaggerates a metal's splitting of the spins, and can make a half-metal of one that really has no such gap, or no moments.", "The calculation keeps the crystal's symmetry, so it could miss a gap that needs orbitals or charges to order, or atoms to pair.", "The remaining notes are on the crystal's structure and ground state.", "Without a U, r²SCAN can turn an insulating sulfide or selenide with moments into a metal, as r²SCAN did GaV₄S₈ in our tests, though most such metals had no gap in HSE06 either.", "r²SCAN can give a metal moments that are too large, or that the real one lacks, and can choose the wrong order."], "values": {"band_gap_eV": 0.0, "gap_of_one_spin_eV": 1.53}, "structure": {"cell": {"a": 6.489, "b": 11.267, "c": 6.679, "beta": 108.85}, "sites": [["Li", "2a", 0, 0, 0], ["Li", "4g", 0, 0.3316, 0], ["Mn", "4h", 0, 0.1666, 0.5], ["Ti", "2d", 0, 0.5, 0.5], ["Se", "4i", 0.2524, 0, 0.7331], ["Se", "8j", 0.241, 0.3372, 0.7339]], "relaxed_in": "r²SCAN", "starting_structure": "a calculated one from the Alexandria database"}, "ground_state": {"method": "r²SCAN", "program": "dft", "energy_above_hull_meV_per_atom": 13, "band_gap_eV": 0.0, "magnetic_order": "ferromagnetic"}, "notes_on_the_results": {"notes": ["It is a half-metal in HSE06: the minority spin has a gap of 1.53 eV, with the Fermi level about 0.4 eV above the gap's lower edge.", "In r²SCAN it is a half-metal too."]}, "run_times": {"this_property": ["HSE06 single point with band energies, 2 runs (12 atoms, 80 k-points, bands at 10 k-points, spin-polarised): 2.0 to 2.9 min each on 16 vCPUs (Intel Xeon).", "PBEsol+U single point, 2 runs (12 atoms, 18 k-points, spin-polarised): 14 to 23 s each on 4 vCPUs (Intel Xeon).", "PBEsol+U search for the lowest filling of the orbitals (12 atoms, 18 k-points, spin-polarised, light settings): 18 s on 4 vCPUs (Intel Xeon).", "Together these used 82 vCPU-minutes."]}}